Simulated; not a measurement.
{"material": "amorphous Y₀.₆Al₀.₄O₀.₉₁N₀.₃₉ on Si", "family": "amorphous insulators on silicon, germanium and other cubic channels", "design": {"channel": "Si", "host": "Y", "guest": "Al", "share": 0.4, "nitrogen": 0.3}, "what": "one periodic stack of amorphous Y₀.₆Al₀.₄O₀.₉₁N₀.₃₉ and Si(001), with two interfaces", "formula": "Al21Y32N25O58Si88", "method": "A stack is periodic, with two abrupt interfaces on Si(001), and has no native oxide, interlayer, hydrogen or fixed charge. The insulator has just enough extra anions to take the electrons of the faces' cut bonds. The insulator was melted and quenched between the faces by the learned potential PET-MAD, with every mass set to 25 u, under restraints that keep the channel whole, its back bonds free of anions, the anions apart and the film unpolarised. Then r²SCAN relaxed it for up to about eight steps at one k-point, with the channel's inner planes held, and lined up the two sides by the potentials at their atoms. The insulator's edges are medians over 6 cells of the glass alone, which PET-MAD quenched and r²SCAN relaxed. They are from PBE0 with 1/ε∞ of exact exchange, in one snapshot of PET-MAD's zero-point and 300 K vibrations. The channel's edges are HSE06's at r²SCAN's lattice, with the valence edge raised as spin–orbit coupling raises r²SCAN's. The code is our DFT code, but for the channel's lattice and spin–orbit shift and the glass's ε∞, which are VASP's.", "check_against_measurements": {"summary": "This method failed its check, against internal photoemission from one group on 12 channels and photoemission from seven groups on silicon. Between channels, a change in the insulator's conduction edge over the channel's valence edge was 0.68 eV off (root mean square), where 0.5 was allowed and predicting no change gives 0.70. A change of insulator was 0.69 eV off for electrons, against 0.64, and 0.87 for holes, against 0.92. Without silica, both were about twice as far off as predicting no change. Against internal photoemission, the conduction edges of insulators other than silica lay 0.5 eV too low on silicon, on average, and 0.5 eV too high on germanium. Barriers for holes were 0.7 eV too high on average, and Al₂O₃'s and HfO₂'s on silicon 0.9 to 2.3 eV too high. Nine of the alloy channels weren't compared, SiGe among them. The channel's gap, which the barrier for electrons subtracts, is unchecked, as are the density, the permittivity and the bonds.", "properties": {}}, "caveats": ["The potential feels no long-range field, and it sets where the ions near the interface end up, and so the interface's dipole. Melting eight pairs again in r²SCAN moved their mean barriers by up to 0.7 eV, and the standard errors leave that out.", "A stack has a gap if r²SCAN gives it over 0.3 eV at its one k-point. The others are averaged in, and the mean is unsound if they are the majority.", "By our own rule, a cell is partly crystallised if its cations' strongest Bragg peak is over half a perfect crystal's. Glassy ones have 0.15 to 0.4 of it, and some lie between.", "The hybrid's gaps of these glasses can miss those of real films by about 2 eV either way. Silica's is 9.9 eV against a measured 8.9 (Afanas'ev and Stesmans, 2000)."], "against_photoemission": "This very pair wasn't compared. In the check's Y₂O₃ on Si, the insulator's conduction edge over the channel's valence edge is 0.13 eV below the median of 2 series of measurements (whose values span 0.4 eV), and the barrier for holes is 0.14 eV below the median of 2 series of measurements (whose values span 0.8 eV). Nitrogen moves the valence edge, and this design may miss by another amount.", "this_stack": {"electron_barrier_ev": 1.889, "hole_barrier_ev": 1.275, "r2scan_gap_at_one_k_point_ev": 0.021}, "mean_of_all_stacks": {"electron_barrier_ev": 1.433, "hole_barrier_ev": 1.738, "percent_with_a_gap": 60.0}, "partly_crystallised": false, "strongest_bragg_peak_of_the_cations": 0.22, "mean_atom_of_the_channel_faces": {"bonds_to_insulator_anions": 1.875, "bonds_to_insulator_cations": 0.0, "bonds_along_the_face": 0.125, "share_with_under_four_bonds": 0.0}, "largest_force_left_ev_angstrom": 0.096, "quench_ps": 13.8, "structure_from_learned_potential": {"lattice_angstrom": [[10.88, 0.0, 0.0], [0.0, 10.88, 0.0], [0.0, 0.0, 31.017]], "sites_fractional": [["Si", 0.9697, 0.9856, 0.4462], ["Si", 0.2624, 0.2794, 0.4373], ["Si", 0.9836, 0.476, 0.4419], ["Si", 0.2487, 0.7719, 0.4406], ["Si", 0.4848, 0.947, 0.4404], ["Si", 0.7877, 0.2714, 0.4374], ["Si", 0.4694, 0.4975, 0.4424], ["Si", 0.7608, 0.7727, 0.4419], ["Si", 0.1213, 0.3797, 0.3927], ["Si", 0.3768, 0.1201, 0.3988], ["Si", 0.1099, 0.8799, 0.3986], ["Si", 0.3584, 0.6272, 0.3958], ["Si", 0.625, 0.3833, 0.3998], ["Si", 0.8801, 0.1234, 0.394], ["Si", 0.6247, 0.8649, 0.3919], ["Si", 0.8792, 0.6298, 0.4006], ["Si", 0.0022, 0.2479, 0.35], ["Si", 0.2449, 1.0, 0.3537], ["Si", 0.9989, 0.7486, 0.3524], ["Si", 0.2481, 0.4997, 0.3495], ["Si", 0.5017, 0.2508, 0.3537], ["Si", 0.7485, 0.0, 0.351], ["Si", 0.4946, 0.7427, 0.3507], ["Si", 0.752, 0.506, 0.354], ["Si", 0.125, 0.125, 0.3069], ["Si", 0.375, 0.375, 0.3069], ["Si", 0.125, 0.625, 0.3069], ["Si", 0.375, 0.875, 0.3069], ["Si", 0.625, 0.125, 0.3069], ["Si", 0.875, 0.375, 0.3069], ["Si", 0.625, 0.625, 0.3069], ["Si", 0.875, 0.875, 0.3069], ["Si", 0.0, 0.0, 0.2631], ["Si", 0.25, 0.25, 0.2631], ["Si", 0.0, 0.5, 0.2631], ["Si", 0.25, 0.75, 0.2631], ["Si", 0.5, 0.0, 0.2631], ["Si", 0.75, 0.25, 0.2631], ["Si", 0.5, 0.5, 0.2631], ["Si", 0.75, 0.75, 0.2631], ["Si", 0.125, 0.375, 0.2192], ["Si", 0.375, 0.125, 0.2192], ["Si", 0.125, 0.875, 0.2192], ["Si", 0.375, 0.625, 0.2192], ["Si", 0.625, 0.375, 0.2192], ["Si", 0.875, 0.125, 0.2192], ["Si", 0.625, 0.875, 0.2192], ["Si", 0.875, 0.625, 0.2192], ["Si", 0.0, 0.25, 0.1754], ["Si", 0.25, 0.0, 0.1754], ["Si", 0.0, 0.75, 0.1754], ["Si", 0.25, 0.5, 0.1754], ["Si", 0.5, 0.25, 0.1754], ["Si", 0.75, 0.0, 0.1754], ["Si", 0.5, 0.75, 0.1754], ["Si", 0.75, 0.5, 0.1754], ["Si", 0.125, 0.125, 0.1315], ["Si", 0.375, 0.375, 0.1315], ["Si", 0.125, 0.625, 0.1315], ["Si", 0.375, 0.875, 0.1315], ["Si", 0.625, 0.125, 0.1315], ["Si", 0.875, 0.375, 0.1315], ["Si", 0.625, 0.625, 0.1315], ["Si", 0.875, 0.875, 0.1315], ["Si", 0.9965, 0.9983, 0.0893], ["Si", 0.2519, 0.2526, 0.088], ["Si", 0.9954, 0.5024, 0.0883], ["Si", 0.2577, 0.7483, 0.0876], ["Si", 0.4999, 0.9983, 0.0846], ["Si", 0.7501, 0.2524, 0.0864], ["Si", 0.5041, 0.4944, 0.0855], ["Si", 0.7451, 0.7586, 0.0869], ["Si", 0.1194, 0.3741, 0.0459], ["Si", 0.3813, 0.1368, 0.0421], ["Si", 0.1353, 0.8851, 0.0475], ["Si", 0.3807, 0.6219, 0.0421], ["Si", 0.6389, 0.3806, 0.0381], ["Si", 0.8709, 0.1188, 0.0446], ["Si", 0.6251, 0.8756, 0.037], ["Si", 0.8793, 0.6404, 0.0461], ["Si", 0.0362, 0.2054, 0.0075], ["Si", 0.2057, 0.0545, 0.007], ["Si", 0.0292, 0.7479, 0.0042], ["Si", 0.2215, 0.519, 0.0032], ["Si", 0.5298, 0.2344, 0.9943], ["Si", 0.7324, 0.028, 0.9919], ["Si", 0.5249, 0.7185, 0.9933], ["Si", 0.7544, 0.5385, 0.9964], ["O", 0.3045, 0.8333, 0.785], ["Y", 0.3664, 0.117, 0.9159], ["O", 0.3476, 0.9058, 0.544], ["Y", 0.9018, 0.8107, 0.8291], ["Y", 0.4334, 0.8323, 0.7235], ["O", 0.0648, 0.9135, 0.8641], ["O", 0.9786, 0.8571, 0.5703], ["O", 0.7155, 0.9413, 0.7255], ["N", 0.4431, 0.5374, 0.8973], ["N", 0.8548, 0.6628, 0.8734], ["Y", 0.881, 0.3322, 0.9129], ["Al", 0.369, 0.9014, 0.6021], ["O", 0.7005, 0.7099, 0.4844], ["O", 0.3785, 0.3731, 0.4579], ["Y", 0.9821, 0.8123, 0.6389], ["Y", 0.6269, 0.0087, 0.6554], ["Y", 0.7374, 0.7262, 0.7097], ["N", 0.5014, 0.0043, 0.5974], ["Y", 0.8029, 0.8069, 0.5406], ["N", 0.0265, 0.4359, 0.8759], ["O", 0.2082, 0.6711, 0.8993], ["O", 0.8734, 0.6216, 0.5416], ["O", 0.5447, 0.8829, 0.7958], ["O", 0.0308, 0.0475, 0.4893], ["Y", 0.1149, 0.8579, 0.7535], ["Y", 0.6377, 0.3426, 0.7637], ["Al", 0.923, 0.3834, 0.5984], ["N", 0.5183, 0.3387, 0.8251], ["O", 0.9521, 0.8542, 0.7107], ["O", 0.765, 0.4427, 0.6001], ["Y", 0.6921, 0.024, 0.8882], ["Y", 0.2953, 0.4056, 0.7469], ["Y", 0.7007, 0.228, 0.5617], ["O", 0.1966, 0.7243, 0.4878], ["Y", 0.0728, 0.6219, 0.5421], ["Y", 0.8997, 0.155, 0.813], ["O", 0.7765, 0.1947, 0.8737], ["Y", 0.2309, 0.6777, 0.8288], ["O", 0.4048, 0.7474, 0.6138], ["O", 0.2031, 0.2371, 0.4829], ["O", 0.1051, 0.0457, 0.7851], ["Al", 0.6664, 0.9942, 0.7781], ["O", 0.8989, 0.1193, 0.738], ["O", 0.5953, 0.2154, 0.6222], ["Y", 0.2167, 0.0644, 0.5222], ["O", 0.2564, 0.455, 0.9587], ["O", 0.554, 0.682, 0.743], ["Y", 0.5357, 0.3901, 0.653], ["N", 0.3731, 0.8535, 0.4576], ["O", 0.4468, 0.2899, 0.9542], ["O", 0.9289, 0.5213, 0.7378], ["N", 0.3241, 0.2045, 0.7737], ["O", 0.3371, 0.5244, 0.8031], ["O", 0.8111, 0.9906, 0.9475], ["O", 0.6424, 0.7239, 0.5731], ["Al", 0.6126, 0.7171, 0.7939], ["O", 0.1254, 0.1592, 0.5704], ["Y", 0.9154, 0.5262, 0.8082], ["N", 0.5654, 0.9956, 0.486], ["Al", 0.1704, 0.1673, 0.7527], ["Al", 0.448, 0.1596, 0.7357], ["O", 0.1147, 0.6679, 0.623], ["Y", 0.0188, 0.6169, 0.9151], ["N", 0.886, 0.3665, 0.4618], ["Al", 0.1529, 0.0398, 0.8414], ["O", 0.0619, 0.4338, 0.5721], ["O", 0.9976, 0.8062, 0.9577], ["N", 0.4354, 0.031, 0.6977], ["Al", 0.4636, 0.4959, 0.8392], ["O", 0.4983, 0.5272, 0.5943], ["Al", 0.1334, 0.3075, 0.8731], ["N", 0.6161, 0.1185, 0.9741], ["O", 0.2416, 0.8574, 0.6993], ["N", 0.7736, 0.9857, 0.8236], ["O", 0.2444, 0.9787, 0.6236], ["O", 0.5944, 0.3595, 0.5231], ["O", 0.6369, 0.5805, 0.6597], ["O", 0.6896, 0.3983, 0.898], ["Al", 0.8661, 0.9944, 0.7046], ["N", 0.0559, 0.7034, 0.7954], ["O", 0.1149, 0.6246, 0.9912], ["Y", 0.1734, 0.291, 0.6409], ["Al", 0.3671, 0.4052, 0.9213], ["Y", 0.3831, 0.7153, 0.5191], ["Al", 0.5662, 0.69, 0.6224], ["Y", 0.6843, 0.546, 0.5388], ["N", 0.9663, 0.3902, 0.6553], ["N", 0.8202, 0.3376, 0.7929], ["O", 0.9938, 0.209, 0.9568], ["N", 0.0563, 0.1599, 0.8675], ["O", 0.1032, 0.3143, 0.7537], ["N", 0.2396, 0.4673, 0.6799], ["Y", 0.9101, 0.3196, 0.723], ["Y", 0.9441, 0.0607, 0.5827], ["O", 0.5888, 0.6021, 0.8311], ["N", 0.4236, 0.1668, 0.5351], ["N", 0.8904, 0.2499, 0.5651], ["N", 0.8384, 0.9031, 0.4651], ["O", 0.7285, 0.1817, 0.4776], ["Y", 0.0188, 0.0033, 0.9254], ["Al", 0.3693, 0.6889, 0.9086], ["O", 0.7624, 0.0223, 0.5446], ["O", 0.77, 0.7197, 0.7819], ["O", 0.8686, 0.6472, 0.659], ["O", 0.4713, 0.3187, 0.7165], ["Al", 0.2743, 0.0087, 0.6779], ["Al", 0.7847, 0.4975, 0.6552], ["Y", 0.0296, 0.3068, 0.5171], ["O", 0.1802, 0.1331, 0.6953], ["O", 0.3998, 0.7869, 0.8639], ["Al", 0.396, 0.9044, 0.8258], ["O", 0.5921, 0.1366, 0.7645], ["N", 0.3256, 0.0453, 0.8483], ["O", 0.211, 0.0274, 0.9542], ["Al", 0.4838, 0.0061, 0.5382], ["O", 0.7223, 0.3848, 0.6944], ["O", 0.2783, 0.5674, 0.5507], ["Al", 0.6321, 0.2819, 0.8648], ["Y", 0.5231, 0.2165, 0.474], ["Y", 0.0496, 0.5557, 0.6851], ["O", 0.4907, 0.56, 0.4901], ["Y", 0.3987, 0.3997, 0.5467], ["Al", 0.4456, 0.1702, 0.5978], ["Y", 0.6713, 0.5909, 0.9], ["O", 0.5381, 0.1467, 0.8778], ["O", 0.5893, 0.8111, 0.6641], ["O", 0.4391, 0.7653, 0.9534], ["N", 0.2998, 0.2922, 0.8814], ["Al", 0.7327, 0.0213, 0.4886], ["Y", 0.2927, 0.5803, 0.6216], ["N", 0.3594, 0.3098, 0.6117], ["Al", 0.386, 0.217, 0.8304], ["N", 0.8501, 0.9983, 0.6453], ["O", 0.0683, 0.4995, 0.4845], ["O", 0.8508, 0.4977, 0.9576], ["N", 0.6431, 0.6301, 0.9754]]}, "structure_after_r2scan": {"lattice_angstrom": [[10.88, 0.0, 0.0], [0.0, 10.88, 0.0], [0.0, 0.0, 31.017]], "sites_fractional": [["Si", 0.9685, 0.983, 0.4417], ["Si", 0.2623, 0.2786, 0.4365], ["Si", 0.9873, 0.4745, 0.4423], ["Si", 0.2501, 0.7739, 0.4426], ["Si", 0.4822, 0.9541, 0.4399], ["Si", 0.7876, 0.2717, 0.4357], ["Si", 0.4686, 0.4974, 0.4431], ["Si", 0.756, 0.7745, 0.4402], ["Si", 0.1228, 0.381, 0.3917], ["Si", 0.3763, 0.1215, 0.398], ["Si", 0.1112, 0.8754, 0.3969], ["Si", 0.3598, 0.6296, 0.3967], ["Si", 0.625, 0.3854, 0.3996], ["Si", 0.8795, 0.1245, 0.3915], ["Si", 0.6211, 0.8677, 0.3906], ["Si", 0.8785, 0.6291, 0.4006], ["Si", 0.0033, 0.2495, 0.3495], ["Si", 0.2456, 0.9991, 0.3535], ["Si", 0.9975, 0.7464, 0.3518], ["Si", 0.2502, 0.502, 0.3498], ["Si", 0.5022, 0.2518, 0.3537], ["Si", 0.7479, 0.9998, 0.3502], ["Si", 0.4934, 0.7428, 0.3506], ["Si", 0.7526, 0.5059, 0.3539], ["Si", 0.125, 0.125, 0.3069], ["Si", 0.375, 0.375, 0.3069], ["Si", 0.125, 0.625, 0.3069], ["Si", 0.375, 0.875, 0.3069], ["Si", 0.625, 0.125, 0.3069], ["Si", 0.875, 0.375, 0.3069], ["Si", 0.625, 0.625, 0.3069], ["Si", 0.875, 0.875, 0.3069], ["Si", 0.0, 0.0, 0.2631], ["Si", 0.25, 0.25, 0.2631], ["Si", 0.0, 0.5, 0.2631], ["Si", 0.25, 0.75, 0.2631], ["Si", 0.5, 0.0, 0.2631], ["Si", 0.75, 0.25, 0.2631], ["Si", 0.5, 0.5, 0.2631], ["Si", 0.75, 0.75, 0.2631], ["Si", 0.125, 0.375, 0.2192], ["Si", 0.375, 0.125, 0.2192], ["Si", 0.125, 0.875, 0.2192], ["Si", 0.375, 0.625, 0.2192], ["Si", 0.625, 0.375, 0.2192], ["Si", 0.875, 0.125, 0.2192], ["Si", 0.625, 0.875, 0.2192], ["Si", 0.875, 0.625, 0.2192], ["Si", 0.0, 0.25, 0.1754], ["Si", 0.25, 0.0, 0.1754], ["Si", 0.0, 0.75, 0.1754], ["Si", 0.25, 0.5, 0.1754], ["Si", 0.5, 0.25, 0.1754], ["Si", 0.75, 0.0, 0.1754], ["Si", 0.5, 0.75, 0.1754], ["Si", 0.75, 0.5, 0.1754], ["Si", 0.125, 0.125, 0.1315], ["Si", 0.375, 0.375, 0.1315], ["Si", 0.125, 0.625, 0.1315], ["Si", 0.375, 0.875, 0.1315], ["Si", 0.625, 0.125, 0.1315], ["Si", 0.875, 0.375, 0.1315], ["Si", 0.625, 0.625, 0.1315], ["Si", 0.875, 0.875, 0.1315], ["Si", 0.9974, 0.9964, 0.0893], ["Si", 0.2529, 0.2516, 0.0881], ["Si", 0.9968, 0.5008, 0.0886], ["Si", 0.2589, 0.7466, 0.0875], ["Si", 0.5009, 0.9971, 0.0847], ["Si", 0.7507, 0.2509, 0.0866], ["Si", 0.5051, 0.4941, 0.0853], ["Si", 0.7454, 0.7571, 0.0869], ["Si", 0.1192, 0.3711, 0.0461], ["Si", 0.3814, 0.1341, 0.0423], ["Si", 0.1354, 0.8821, 0.0477], ["Si", 0.3806, 0.6197, 0.0415], ["Si", 0.6391, 0.3785, 0.0383], ["Si", 0.8704, 0.1163, 0.045], ["Si", 0.6254, 0.8741, 0.037], ["Si", 0.8806, 0.6384, 0.0467], ["Si", 0.0365, 0.2015, 0.0081], ["Si", 0.2048, 0.0517, 0.0077], ["Si", 0.0294, 0.7443, 0.0044], ["Si", 0.221, 0.515, 0.0032], ["Si", 0.5304, 0.2315, 0.9946], ["Si", 0.7328, 0.0254, 0.9921], ["Si", 0.526, 0.716, 0.993], ["Si", 0.7565, 0.5345, 0.9973], ["O", 0.3055, 0.8347, 0.7846], ["Y", 0.3665, 0.112, 0.9181], ["O", 0.3555, 0.9055, 0.5455], ["Y", 0.9067, 0.8031, 0.8283], ["Y", 0.4376, 0.8268, 0.7258], ["O", 0.0688, 0.9028, 0.864], ["O", 0.9718, 0.8434, 0.5694], ["O", 0.7192, 0.9338, 0.7271], ["N", 0.4459, 0.5332, 0.8996], ["N", 0.8626, 0.6518, 0.8721], ["Y", 0.8813, 0.3259, 0.9141], ["Al", 0.4041, 0.9038, 0.6018], ["O", 0.6898, 0.7184, 0.4824], ["O", 0.3792, 0.3713, 0.4546], ["Y", 0.9617, 0.7983, 0.6382], ["Y", 0.6292, 0.0039, 0.6584], ["Y", 0.7338, 0.7179, 0.713], ["N", 0.5422, 0.9954, 0.5914], ["Y", 0.7926, 0.8016, 0.5396], ["N", 0.0275, 0.4273, 0.8756], ["O", 0.2098, 0.6684, 0.8995], ["O", 0.8669, 0.616, 0.5372], ["O", 0.5465, 0.8788, 0.7967], ["O", 0.0363, 0.0417, 0.4831], ["Y", 0.1219, 0.8587, 0.7501], ["Y", 0.6421, 0.3437, 0.7675], ["Al", 0.9248, 0.3737, 0.6022], ["N", 0.5189, 0.3382, 0.827], ["O", 0.9567, 0.8488, 0.7084], ["O", 0.7696, 0.4385, 0.6045], ["Y", 0.6909, 0.0208, 0.8894], ["Y", 0.3036, 0.4046, 0.7528], ["Y", 0.6914, 0.2019, 0.5704], ["O", 0.2005, 0.7243, 0.4895], ["Y", 0.0664, 0.6179, 0.5431], ["Y", 0.9006, 0.1462, 0.8153], ["O", 0.7751, 0.1901, 0.8751], ["Y", 0.2279, 0.681, 0.8289], ["O", 0.4076, 0.7453, 0.6099], ["O", 0.2022, 0.2364, 0.4816], ["O", 0.1091, 0.0403, 0.7862], ["Al", 0.6705, 0.9882, 0.78], ["O", 0.903, 0.1097, 0.7391], ["O", 0.5742, 0.2064, 0.6283], ["Y", 0.2215, 0.0542, 0.5164], ["O", 0.2507, 0.4504, 0.9582], ["O", 0.5535, 0.6742, 0.7459], ["Y", 0.5268, 0.3847, 0.6576], ["N", 0.3685, 0.8643, 0.4574], ["O", 0.4475, 0.2878, 0.955], ["O", 0.9091, 0.5144, 0.7392], ["N", 0.3277, 0.2002, 0.7777], ["O", 0.3396, 0.5279, 0.8064], ["O", 0.8108, 0.9856, 0.9479], ["O", 0.6498, 0.7095, 0.5766], ["Al", 0.6116, 0.7137, 0.7967], ["O", 0.1192, 0.1379, 0.5628], ["Y", 0.9168, 0.5155, 0.8114], ["N", 0.5666, 0.0035, 0.4836], ["Al", 0.1773, 0.1618, 0.7551], ["Al", 0.4566, 0.1564, 0.7416], ["O", 0.1055, 0.6642, 0.6264], ["Y", 0.0227, 0.6083, 0.9162], ["N", 0.8908, 0.3622, 0.4589], ["Al", 0.1556, 0.0308, 0.8426], ["O", 0.0489, 0.4319, 0.5706], ["O", 0.997, 0.8002, 0.9577], ["N", 0.4502, 0.0275, 0.704], ["Al", 0.4657, 0.4948, 0.8419], ["O", 0.497, 0.5243, 0.5976], ["Al", 0.1346, 0.2984, 0.875], ["N", 0.618, 0.1172, 0.9738], ["O", 0.2533, 0.8594, 0.6938], ["N", 0.7769, 0.9767, 0.8261], ["O", 0.3157, 0.0277, 0.6238], ["O", 0.5951, 0.346, 0.5303], ["O", 0.6339, 0.572, 0.6633], ["O", 0.6921, 0.3945, 0.8995], ["Al", 0.8679, 0.9878, 0.7051], ["N", 0.0605, 0.6986, 0.7893], ["O", 0.1157, 0.6216, 0.9915], ["Y", 0.1766, 0.3, 0.6565], ["Al", 0.3664, 0.4013, 0.9224], ["Y", 0.383, 0.7081, 0.5244], ["Al", 0.5655, 0.6779, 0.6245], ["Y", 0.6877, 0.5295, 0.5456], ["N", 0.9761, 0.3871, 0.6585], ["N", 0.8245, 0.3292, 0.795], ["O", 0.9952, 0.2045, 0.9573], ["N", 0.0586, 0.1503, 0.8686], ["O", 0.1114, 0.3096, 0.7479], ["N", 0.2448, 0.4792, 0.6864], ["Y", 0.9079, 0.3102, 0.7247], ["Y", 0.9449, 0.0511, 0.5817], ["O", 0.5945, 0.5956, 0.8329], ["N", 0.4175, 0.1627, 0.5376], ["N", 0.8836, 0.2418, 0.5681], ["N", 0.8371, 0.9039, 0.4594], ["O", 0.7281, 0.1823, 0.474], ["Y", 0.0198, 0.9957, 0.9256], ["Al", 0.3716, 0.6843, 0.9084], ["O", 0.7735, 0.0172, 0.5401], ["O", 0.7677, 0.72, 0.7833], ["O", 0.8628, 0.6374, 0.6622], ["O", 0.4729, 0.3151, 0.7212], ["Al", 0.2966, 0.0129, 0.6802], ["Al", 0.7816, 0.4894, 0.6596], ["Y", 0.0261, 0.2975, 0.5191], ["O", 0.1903, 0.1223, 0.6985], ["O", 0.4045, 0.7773, 0.8625], ["Al", 0.3981, 0.9003, 0.8268], ["O", 0.6019, 0.1354, 0.7689], ["N", 0.3268, 0.0377, 0.8508], ["O", 0.2105, 0.0236, 0.955], ["Al", 0.4889, 0.007, 0.5365], ["O", 0.7214, 0.3712, 0.6956], ["O", 0.2737, 0.5657, 0.5545], ["Al", 0.6316, 0.2791, 0.8668], ["Y", 0.5236, 0.2234, 0.4795], ["Y", 0.0454, 0.5601, 0.6936], ["O", 0.4874, 0.5535, 0.4916], ["Y", 0.3922, 0.3936, 0.554], ["Al", 0.423, 0.1557, 0.6028], ["Y", 0.6761, 0.5864, 0.9012], ["O", 0.5358, 0.1441, 0.8775], ["O", 0.5818, 0.8038, 0.6652], ["O", 0.4442, 0.7638, 0.9522], ["N", 0.3011, 0.2863, 0.8829], ["Al", 0.7354, 0.0228, 0.4857], ["Y", 0.2852, 0.5873, 0.626], ["N", 0.348, 0.3077, 0.6157], ["Al", 0.3917, 0.2105, 0.8342], ["N", 0.8459, 0.9954, 0.6453], ["O", 0.0712, 0.4979, 0.4844], ["O", 0.8524, 0.4935, 0.9584], ["N", 0.6451, 0.6268, 0.9767]]}, "definitions": "The barrier for holes is the channel's valence edge less the insulator's, and that for electrons is the insulator's conduction edge less the channel's. By our own rule, the glass's valence edge passes over one filled level for every 20 anions, which in oxides usually puts it 0.2 to 0.7 eV under the highest, and with nitrogen can put it further. Its conduction edge passes over up to as many empty levels that are spread over fewer than ten atoms.", "run_times": ["r²SCAN and HSE06 on the channel's crystal in our DFT code (8 atoms): 26 s on 16 vCPUs (Intel Xeon).", "melt, quench and vibrations of the glass with PET-MAD, 6 runs (115 atoms): 888 to 2,512 s each on 4 vCPUs (AMD EPYC, Intel Xeon).", "r²SCAN relaxation of the glass in our DFT code, 6 runs (115 atoms): 103 to 400 s each on 16 vCPUs (AMD EPYC, Intel Xeon).", "levels of the glass in our DFT code, once with HSE06 and twice with dielectric-dependent PBE0, 6 runs (115 atoms): 204 to 385 s each on 16 vCPUs (AMD EPYC, Intel Xeon).", "melt and quench of the insulator on the channel with PET-MAD, 10 runs (224 atoms): 1,008 to 1,258 s each on 16 vCPUs (AMD EPYC).", "r²SCAN relaxation of the stack in our DFT code, 10 runs (224 atoms): 82 to 234 s each on 16 vCPUs (AMD EPYC, Intel Xeon)."]}